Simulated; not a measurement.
{"formula": "MoN", "space_group": "P6_3/mmc", "property": "vacancy", "of": {"defect": "Mo vacancy", "site": ["Mo", "2a", 0, 0, 0], "charge": 0}, "method": {"name": "r²SCAN supercell, relaxed in a fixed cell", "program": "dft", "known_error": "In 25 pure metals the vacancy's energy was 0.3 eV from the measured one on average and up to 1.1 eV off; no alloy or metallic compound was checked, and of magnetic compounds only two oxides, whose O vacancies were 0.3 and 0.9 eV too high."}, "notes": ["It is in a supercell of 96 atoms that repeats every 9.9 Å.", "An element's sites are numbered in the order in which the structure lists them."], "caution": "The crystal's structure or ground state is in some doubt; see the notes after the results.", "structure": {"cell": {"a": 2.846, "c": 11.391}, "sites": [["Mo", "2a", 0, 0, 0], ["Mo", "2b", 0, 0, 0.25], ["N", "4f", "1/3", "2/3", 0.1301]], "relaxed_in": "r²SCAN", "starting_structure": "a calculated one from the Materials Project"}, "values": {"formation_energy_with_its_atom_put_in_its_element_eV": -0.56, "the_same_with_no_atom_moved_eV": -0.24, "element_as": "bcc Mo (space group Im-3m)", "change_of_net_moment_muB": 0.0}, "ground_state": {"method": "r²SCAN", "program": "dft", "energy_above_hull_meV_per_atom": 47, "magnetic_order": "none"}, "notes_on_the_results": {"notes": ["Of the sites that DFT relaxed, the cheapest is Mo1. Since its energy is below zero, the perfect crystal would give up some Mo to the element.", "Relaxing moves the nearest atoms: 6 N by 0.02 Å outwards on average.", "A learned potential (PET-OMat) gave DFT its first guesses, and found no other low minimum by pushing the atoms around this vacancy. Also relaxed: Mo2, 1.02 eV higher (its largest move is Mo's 0.18 Å).", "The remaining notes are on the crystal's structure and ground state.", "Another structure of this formula, a measured one (COD 1532798) in space group P6_3mc, lies 14 meV per atom below the crystal."]}, "run_times": {"this_property": ["The learned potential PET-OMat, relaxations of a supercell with a vacancy (95 atoms, 2 defect positions): 41 s on 16 vCPUs (AMD EPYC).", "r²SCAN relaxation in a fixed cell, 3 runs (3×3×3 k-mesh): from 81 s (96 atoms, 4 steps) to 10 min (95 atoms, 8 steps) on 16 vCPUs, summing to 13 min.", "r²SCAN single point, 7 runs (95 atoms): from 21 s (3×3×3 k-mesh) to 5.9 min (3×3×3 k-mesh, spin-polarised) on 16 vCPUs (AMD EPYC), summing to 15 min.", "r²SCAN single point, 2 runs (8 atoms): 3 s (324 k-points) and 7 s (2,160 k-points) on 4 vCPUs (AMD EPYC).", "Together these used 7.8 vCPU-hours.", "Its runs, timed or not, include those on the perfect crystal, but not any shared ones behind its element's energy."]}}